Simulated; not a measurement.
{"formula": "In4GaS6", "space_group": "Cc", "property": "Bader charges", "method": {"name": "r²SCAN+rVV10, with Bader's analysis of the density", "program": "our DFT code", "known_error": "In our tests on over 100 crystals, our DFT code's and VASP's mean charges of an element differed by 0.01 e in the median, and by about 0.3 e at most, in perchlorates, where our DFT code's match a calculation with all the electrons."}, "notes": ["Sites are numbered by element in the order of the structure's list, and are given only where an element's atoms differ by 0.05 e or more.", "A Bader charge is not an oxidation state: in a salt it's usually smaller, and in an alloy it also counts how the atoms share the space.", "Our own script averages the atoms' charges, and gives any maximum of the density on a bond between two like atoms of a non-metal or metalloid to those atoms.", "Electrons between the atoms, as in an electride, count as an atom's unless the density has a maximum there."], "structure": {"cell": {"a": 12.628, "b": 7.362, "c": 12.495, "beta": 106.43}, "sites": [["In", "4a", 0, 0.0175, 0], ["In", "4a", 0.0157, 0.3882, 0.7347], ["In", "4a", 0.1642, 0.3273, 0.3596], ["In", "4a", 0.3182, 0.4277, 0.6923], ["Ga", "4a", 0.2657, 0.2025, 0.9521], ["S", "4a", 0.1864, 0.4251, 0.0302], ["S", "4a", 0.192, 0.0579, 0.5002], ["S", "4a", 0.2119, 0.1959, 0.7627], ["S", "4a", 0.375, 0.3174, 0.333], ["S", "4a", 0.4517, 0.1898, 0.0125], ["S", "4a", 0.4849, 0.3045, 0.6591]], "relaxed_in": "r²SCAN+rVV10", "starting_structure": "a calculated one from the Alexandria database"}, "values": {"mean_charges_e": {"In": 1.08, "Ga": 1.31, "S": -0.93}, "charges_of_unlike_sites_e": {"In1": 1.32, "In2": 0.8, "In3": 0.87, "In4": 1.32}, "mean_basin_volumes_Å3": {"In": 21.4, "Ga": 12.3, "S": 30.1}}, "ground_state": {"method": "r²SCAN+rVV10", "program": "our DFT code", "energy_above_hull_meV_per_atom": 108, "magnetic_order": "none"}, "notes_on_the_results": {"notes": ["The remaining notes are on the crystal's structure and ground state.", "The ground state's Fermi level lies about 0.7 eV above a gap of about 0.5 eV, with 2 electrons between them for every 22 atoms, and about 0.6 eV below a gap of about 0.6 eV, with 2 holes between them for every 22 atoms."]}, "run_times": {"this_property": ["Our DFT code, r²SCAN+rVV10 single point with Bader charges (22 atoms, 192 k-points): 56 s on 16 vCPUs (AMD EPYC)."]}}